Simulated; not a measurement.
{"conductor": "Au (fcc)", "boundary": "Σ83 (735)[11-2] symmetric tilt boundary", "disorientation_deg": 42.7, "series": ["The resistance of grain boundaries in Au (fcc): symmetric tilt about [11-2]", "The resistance of the Σ83 (735)[11-2] symmetric tilt boundary in cubic conductors"], "method": "Landauer transmission at zero bias between two semi-infinite perfect crystals, from plane-wave PAW DFT in our DFT code, in r²SCAN, PBEsol, LAK (the meta-GGA of Lebeda, Aschebrock and Kümmel) and PBEsol+SOC (with spin–orbit coupling), all on one structure. The junction's potential comes from a slab of 108 atoms, with about 15 Å or more of each crystal, k-points that span 38 Å or more, a Gaussian smearing of 0.1 eV and no search for lower electronic states. Each crystal's potential comes from a bulk run of its own. The plane waves fade out smoothly around 420 eV in r²SCAN, 330 eV in PBEsol, 570 eV in LAK and 330 eV in PBEsol+SOC. The conductance per area, G, is averaged over the electrons' energies at 300 K, with the atoms at rest, and is summed over 990 inequivalent k-points in r²SCAN, which the program refined. With G₁ and G₂ the perfect crystals' ballistic conductances, the specific resistance is 1/G − (1/G₁ + 1/G₂)/2, a formula that takes the arriving electrons' directions to be randomised. 1 fΩ m² is 10⁻¹⁵ Ω m². In r²SCAN, PBEsol, LAK and PBEsol+SOC we left out the program's second self-consistent run, at 300 K and on refined k-points.", "structure_found_by": "The clean boundary is flat, ordered and at 0 K. 1,179 trials on interatomic potentials, ranked by the learned potential PET-MAD, proposed its forms. r²SCAN relaxed the best in a periodic bicrystal, whose boundaries are about 13 Å apart, and this is the lowest that ended soundly, or the simplest that ties with it. It was then set between two perfect crystals at r²SCAN's lattice, which were held at the offset of that bicrystal's grains, and r²SCAN relaxed the 19 Å between them again, in a slab with about 7 Å or more of each.", "tests": "On 15 ordered grain boundaries in 11 conductors, 25 Å of each crystal in the slab changed the resistance by at most 0.5%. Relaxing a region about 10 Å thicker around each of those boundaries changed its resistance by at most 2%. As a second code, SIESTA with TBtrans repeated 200 of our smaller ordered boundaries in PBEsol, on the same structures and by the same formula. Of those, 95 had a guest, and 183 were drawn at random. It gave no result on 2 more. Our DFT code's whole resistance differed from SIESTA's by a median 1.3%, and by at most 20%.", "lab_check": "This method missed its lab check. As a share of what measured polycrystals show for each boundary crossed, which is itself uncertain by up to twofold, the median resistance of clean coincidence boundaries was about 90% in Al, 20% in Cu and 20% in Ni. Against less certain measurements it was about 50% in Au and 80% in Mo. Aluminium's coherent twin resisted 9 times as much as in its one measurement, in each of two programs. Earlier studies by this method missed too, as real boundaries in bulk metals resisted more than the calculated ones.", "results": {"r²SCAN": {"specific_resistance_fOhm_m2": 0.299, "conductance_per_fOhm_m2": 0.6914, "perfect_crystal's_ballistic_conductance_per_fOhm_m2": 0.871, "percent_of_channels_reflected": 20.7, "program's_estimate_of_the_k_sum's_error_in_the_conductance_percent": 0.4}, "PBEsol": {"specific_resistance_fOhm_m2": 0.321, "conductance_per_fOhm_m2": 0.6797, "perfect_crystal's_ballistic_conductance_per_fOhm_m2": 0.869, "percent_of_channels_reflected": 21.8, "program's_estimate_of_the_k_sum's_error_in_the_conductance_percent": 0.4}, "LAK": {"specific_resistance_fOhm_m2": 0.28, "conductance_per_fOhm_m2": 0.702, "perfect_crystal's_ballistic_conductance_per_fOhm_m2": 0.874, "percent_of_channels_reflected": 19.7, "program's_estimate_of_the_k_sum's_error_in_the_conductance_percent": 0.4}, "PBEsol+SOC": {"specific_resistance_fOhm_m2": 0.354, "conductance_per_fOhm_m2": 0.6638, "perfect_crystal's_ballistic_conductance_per_fOhm_m2": 0.868, "percent_of_channels_reflected": 23.5, "program's_estimate_of_the_k_sum's_error_in_the_conductance_percent": 0.5}}, "range_across_methods_as_percent_of_their_mean": 23.6, "resistivity_that_one_such_boundary_across_a_line_every_10_nm_would_add_uOhm_cm": {"r²SCAN": 2.99, "PBEsol": 3.21, "LAK": 2.8, "PBEsol+SOC": 3.54}, "copper_calculated_likewise": {"boundary": "Σ83 (735)[11-2] symmetric tilt boundary", "specific_resistance_fOhm_m2": {"r²SCAN": 0.196, "PBEsol": 0.193, "LAK": 0.202}, "this_boundary's_over_that": {"r²SCAN": 1.5, "PBEsol": 1.7, "LAK": 1.4}}, "the_boundary": {"about": "In r²SCAN, for the clean boundary in the periodic bicrystal. A bond joins atoms within 3.52 Å. An atom is disturbed if its neighbours lie, as a root mean square, over a tenth of the shortest bond from their places in either grain.", "lattice_constants_A": [4.124, 4.124, 4.124], "energy_J_m2": 0.378, "excess_volume_A3_per_A2": 0.35, "repeat's_area_A2": 38.7, "the_boundary's_plane_is": "no mirror or glide plane", "disturbed_atoms_per_nm2": 31.0, "net_bonds_missing_per_nm2": 20.6, "shortest_distances_A": {"bicrystal": {"Au–Au": 2.71}, "bulk": {"Au–Au": 2.92}}}, "its_electrons": {"method": "r²SCAN", "percent_reflected_at_0.15_eV_below_the_Fermi_level_at_it_and_0.15_eV_above": [20, 21, 21], "least_and_most_Bader_charge_e": {"between_the_crystals": {"Au": [-0.04, 0.01]}, "in_the_lower_crystal": {"Au": 0.0}}}, "structure": {"repeat_in_the_plane_A": [[5.0514, 0.0, 0.0], [-0.8419, 7.6701, 0.0]], "lower_crystal": {"fills_the_heights_below_A": 2.899, "vectors_A": [[5.0514, 0.0, 0.0], [-0.8419, 7.6701, 0.0], [2.5257, -1.3862, 0.4527]], "atoms_A": [["Au", 1.687, 1.622, 6.295]]}, "atoms_between_A": [["Au", 0.007, 3.648, 3.123], ["Au", 2.532, 2.263, 3.58], ["Au", 0.012, 0.883, 4.029], ["Au", 1.689, 7.166, 4.474], ["Au", 4.21, 5.767, 4.919], ["Au", 1.691, 4.373, 5.389], ["Au", 4.227, 3.0, 5.842], ["Au", 1.695, 1.61, 6.319], ["Au", 4.226, 0.229, 6.721], ["Au", 0.83, 6.493, 7.162], ["Au", 3.365, 5.098, 7.64], ["Au", 0.862, 3.72, 8.147], ["Au", 3.401, 2.367, 8.554], ["Au", 0.818, 0.949, 9.058], ["Au", 2.534, 7.238, 9.351], ["Au", -0.077, 5.848, 9.896], ["Au", 2.562, 4.452, 10.456], ["Au", 0.07, 3.179, 10.962], ["Au", 2.521, 1.698, 11.196], ["Au", 1.631, 6.686, 11.881], ["Au", -0.02, 0.468, 11.93], ["Au", 3.309, 3.47, 13.092], ["Au", 0.792, 4.631, 13.471], ["Au", 3.43, 6.182, 13.934], ["Au", 0.844, 7.568, 14.363], ["Au", 4.218, 1.258, 14.633], ["Au", 1.656, 2.577, 15.243], ["Au", 4.197, 3.972, 15.745], ["Au", 1.687, 5.372, 16.148], ["Au", 4.219, 6.787, 16.626], ["Au", 2.544, 0.494, 17.045], ["Au", -0.002, 1.861, 17.503], ["Au", 2.521, 3.253, 17.988], ["Au", 0.002, 4.643, 18.422], ["Au", 2.525, 6.037, 18.857], ["Au", 0.006, 7.425, 19.327], ["Au", 3.371, 1.136, 19.775], ["Au", 0.841, 2.525, 20.233], ["Au", 3.368, 3.922, 20.688], ["Au", 0.843, 5.304, 21.13], ["Au", 3.364, 6.69, 21.583], ["Au", 1.681, 0.407, 22.04]], "upper_crystal": {"fills_the_heights_above_A": 22.261, "vectors_A": [[-5.0514, 0.0, 0.0], [0.8419, -7.6701, 0.0], [-2.5257, 1.3862, 0.4527]], "atoms_A": [["Au", 2.522, 6.048, 18.866]]}}, "run_times": ["r²SCAN relaxation between two leads, in our DFT code (72 atoms): 236 s on 32 vCPUs (Intel Xeon).", "r²SCAN transmission in our DFT code (108 atoms): 135 s on one H100.", "PBEsol transmission in our DFT code (108 atoms): 110 s on one H100.", "LAK transmission in our DFT code (108 atoms): 161 s on one H100.", "PBEsol+SOC transmission in our DFT code (108 atoms): 562 s on one H100."]}